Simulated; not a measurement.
{"formula": "Li2SiO3", "space_group": "Cmc2_1", "property": "the band gap in LAK, TASK, mTASK or HLE17, semilocal stand-ins for a hybrid", "method": {"name": "a meta-GGA made for gaps, starting from the crystal as relaxed in r²SCAN", "program": "VASP 6.6.1", "settings": {"functional": "TASK"}, "run_in": "TASK", "in_general": "Each meta-GGA is self-consistent on the ground state's structure and magnetic order, without spin–orbit coupling. In our tests against measured gaps, mean errors for s–p semiconductors and wide-gap insulators were: TASK +0.1 and −0.5 eV, mTASK +0.4 and +0.5, LAK −0.2 and −2.4, HLE17 −0.3 and −1.7, and r²SCAN −0.6 and −2.5. All were low for oxides with empty d shells, and TASK averaged −0.7 in oxides and fluorides. VASP gives the levels, and our own scripts find the band edges. Any check in GPAW calls Libxc through a wrapper of our own for LAK and HLE17, and makes some of its PAW files afresh."}, "structure": {"cell": {"a": 9.354, "b": 5.364, "c": 4.665}, "sites": [["Li", "8b", 0.1741, 0.1562, 0], ["Si", "4a", 0, 0.3282, 0.4959], ["O", "4a", 0, 0.3844, 0.8503], ["O", "8b", 0.1452, 0.1902, 0.4127]], "relaxed_in": "r²SCAN", "starting_structure": "a measured one from the Crystallography Open Database"}, "values": {"band_gap_in_TASK_in_eV": 7.82, "excess_of_the_least_direct_gap_over_the_band_gap_in_TASK_in_eV": 0.29}, "notes_on_the_results": {"notes": ["Band gap in TASK, by VASP, on the structure that r²SCAN gave: 7.82 eV, indirect, from the zone-boundary point k = (0, 0, 0.5) to Γ. The least direct gap is 8.11 eV, at Γ. Here k is in the reciprocal axes of the conventional cell.", "Band gap in r²SCAN itself, by our DFT code in the ground state: 6.07 eV, indirect, from the zone-boundary point k = (0, 0, 0.5) to Γ."]}, "run_times": {"this_calculation": ["VASP, TASK ground state and band-edge search (12 atoms, 96 k-points): 73 s on 16 vCPUs (Intel Xeon)."]}}